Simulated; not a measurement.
{"formula": "Na3Sr3Bi2Sb", "space_group": "P-62m", "property": "refractive index and optical absorption", "method": {"name": "r²SCAN with spin–orbit coupling, by independent particles, with the shift that would give HSE06's gap without the coupling, and without excitons, local fields or phonons", "program": "dft", "known_error": "In our tests it missed 15 measured gaps of compounds of Tl, Pb or Bi by 0.4 eV on average, mostly too low, and eight refractive indices were 4% too high."}, "notes": ["Each transition is smeared by 0.1 eV, which limits how well an onset is placed.", "The remaining notes are on the crystal's structure and ground state.", "The ground state's two gaps alone don't show whether spin–orbit coupling has inverted the bands.", "Without spin–orbit coupling, the gap in r²SCAN+rVV10 of a compound of Pb, Bi or Po can be far wider than the real one, as it is in PbTe and Bi₂Te₃.", "With spin–orbit coupling a gap in r²SCAN+rVV10 is usually too narrow, unless the bands are inverted, so it needn't be nearer the real one than the gap without."], "caution": "Some of these results are doubtful; see the notes after them.", "values": {"refractive_index_at_long_wavelengths": 3.1, "electronic_permittivity": 9.64, "refractive_index_at_589_nm": 4.01, "refractive_index_at_589_nm_by_polarisation": {"across c": 4.22, "along c": 3.55}, "birefringence_at_long_wavelengths": 0.054, "birefringence_at_589_nm": 0.669, "abbe_number": null, "onset_of_direct_absorption_at_1_per_μm_eV": 0.95, "onset_above_band_gap_eV": 0.17, "onset_of_direct_absorption_at_10_per_μm_eV": 1.84, "direct_absorption_at_589_nm_per_μm": 25, "efficiency_of_an_ideal_solar_cell_0.5_μm_thick_by_direct_absorption_percent": 22.8}, "structure": {"cell": {"a": 8.302, "c": 4.904}, "sites": [["Na", "3f", 0.2383, 0, 0], ["Sr", "3g", 0.5854, 0, 0.5], ["Bi", "2c", "1/3", "2/3", 0], ["Sb", "1b", 0, 0, 0.5]], "relaxed_in": "r²SCAN+rVV10", "starting_structure": "a calculated one from the Open Quantum Materials Database"}, "ground_state": {"method": "r²SCAN+rVV10", "program": "dft", "energy_above_hull_meV_per_atom": 2, "magnetic_order": "none"}, "notes_on_the_results": {"notes": ["Every transition is moved down by 0.02 eV, which without the coupling would make the least direct gap 1.14 eV, as in HSE06. The coupling narrows r²SCAN's least direct gap by 0.36 eV, to 0.79 eV, which the shift makes 0.78 eV. It narrows r²SCAN's band gap by 0.36 eV, and the same change turns the 1.14 eV in HSE06 into 0.78 eV.", "Some polarisation reaches 1 per μm at 0.83 eV, and at 1.19 eV all of them do, a spread of 0.36 eV. By axis, it is first reached at 1.19 eV across c and 0.83 eV along c.", "Up to 8 eV, the mean ε₂, smoothed by 0.1 eV, has a peak of 16 at 2.9 eV.", "Light of 589 nm lies above the direct gap, so the index there is the real part of a complex one, which we haven't tested and which can change fast with the wavelength. The mean index rises by 0.1066 from 656 to 486 nm, for an Abbe number of 28.1, which doesn't count, since the crystal absorbs at or near those wavelengths.", "Sunlight (AM1.5G) offers 55.9 mA/cm² above the band gap of 0.78 eV, of which a film 500 nm thick on a mirror, with no reflection at its front, absorbs 50.2. With only the radiative loss of a perfect absorber with that gap, a film's efficiency would be 22.8%.", "Without the coupling, by the same functional and shift, absorption would reach 1 per μm at 1.28 eV, which is 0.14 eV above its band gap of 1.14 eV; the spread between polarisations would be 0.24 eV; at 589 nm the absorption would be 9.8 per μm and the index 4.05; a film's efficiency would be 29.0%."]}, "run_times": {"this_property": ["r²SCAN single point, 2 runs (9 atoms): 9 s (45 k-points) and 17 s (200 k-points) on 4 vCPUs (Intel Xeon).", "r²SCAN single point with band energies, 2 runs (9 atoms, 45 k-points): 11 s (bands at 3 k-points) and 28 s (bands at 49 k-points) on 4 vCPUs (Intel Xeon).", "HSE06 single point with band energies (9 atoms, 96 k-points, bands at 2 k-points): 25 s on 16 vCPUs (AMD EPYC).", "r²SCAN+SOC single point with band energies (9 atoms, 45 k-points, with a search for the band edges over many further k-points): 13 s on 16 vCPUs (Intel Xeon).", "r²SCAN+SOC single point with independent-particle optics (9 atoms, 112 k-points, 7,168-point k-mesh for the optics, 234 bands): 19 min on 16 vCPUs (Intel Xeon).", "r²SCAN single point with independent-particle optics (9 atoms, 112 k-points, 7,168-point k-mesh for the optics, 117 bands): 94 s on 16 vCPUs (Intel Xeon).", "r²SCAN single point with independent-particle optics (9 atoms, 96 k-points, 117 bands, k·p interpolation between the k-points): 1.9 min on 4 vCPUs (Intel Xeon).", "Together these used 5.9 vCPU-hours."]}}